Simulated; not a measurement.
{"formula": "AgI", "space_group": "P6_3mc", "property": "relaxed structure and ground state", "method": {"name": "r²SCANh", "program": "dft", "in_general": "The crystal is relaxed with density functional theory in a plane-wave PAW code, using r²SCANh, a hybrid of r²SCAN with a tenth of exact exchange, with spin. DFT starts from a learned potential's guess (PET-MAD or PET-OMat) where that lies near the starting structure, and from the starting structure too where the guess goes far. A few collinear magnetic orders are tried wherever a moment survives, and the relaxation keeps the starting symmetry unless such an order lowers it. All this is at 0 K, for perfectly ordered crystals, without zero-point energy, spin–orbit coupling, a Hubbard U or long-range dispersion forces. Here r²SCAN relaxes each crystal first and searches its magnetic orders. r²SCANh then relaxes it again on a coarser k-mesh, and its energy is corrected to the usual mesh by the change that r²SCAN shows between the two. That leaves an error of about 2 meV per atom in an insulator, and up to 20 in a metal. Where both functionals give a crystal no moments and a gap of over 0.15 eV, and r²SCAN shows that the coarser mesh displaces its structure, that is corrected in the same way.", "caveats": ["Spin–orbit coupling, which is left out, may narrow this gap. In our tests on 207 iodides, pooled over methods from PBE and r²SCAN to hybrids and G₀W₀, it took 0.2 eV off the gap in the median, and up to 0.5."]}, "values": {"volume_Å3_per_atom": 35.73, "density_g_per_cm3": 5.46, "formation_energy_eV_per_atom": -0.374, "band_gap_eV": 2.51, "least_direct_gap_eV": 2.51, "magnetic_order": "none"}, "structure": {"cell": {"a": 4.659, "c": 7.601}, "sites": [["Ag", "2b", "1/3", "2/3", 0], ["I", "2b", "1/3", "2/3", 0.3751]], "relaxed_in": "r²SCANh", "starting_structure": "a measured one from the Crystallography Open Database", "before_relaxation": {"space_group": "P6_3mc", "cell": {"a": 4.59, "c": 7.52}, "sites": [["Ag", "2b", "1/3", "2/3", 0], ["I", "2b", "1/3", "2/3", 0.37]]}}, "measured": ["Measured at an unlisted temperature: a = 4.590 Å and c = 7.520 Å (Helmholz, The Journal of Chemical Physics, 1935; COD 1011025). Cells that old were often given in kX units, and so may be 0.2% too short. The relaxed volume is 4.1% larger. In the measured cell, the relaxed fractional coordinates put every atom within 0.02 Å of its measured place."], "notes_on_the_results": {"notes": ["Relaxed AgI: space group P6_3mc, 4 atoms in the primitive cell, 35.73 Å³ per atom, 5.46 g/cm³", "Neighbours: Ag has 4 I at 2.85 Å [AgI₄ tetrahedron]. I has 4 Ag at 2.85 Å.", "Formation energy: −0.374 eV per atom, from fcc Ag (space group Fm-3m) and solid I₂ (space group Cmce).", "Magnetism: no moments.", "r²SCAN had relaxed the crystal to 35.57 Å³ per atom.", "Band gap (r²SCANh): 2.51 eV, direct, at Γ. Spin–orbit coupling, which is left out, may narrow this gap. In our tests on 207 iodides, pooled over methods from PBE and r²SCAN to hybrids and G₀W₀, it took 0.2 eV off the gap in the median, and up to 0.5. On this structure r²SCAN's gap is 1.86 eV, and direct."]}, "run_times": {"this_calculation": ["The learned potential PET-MAD, first guess at the structure, which DFT may not use (4 atoms): 11 s on 4 vCPUs (AMD EPYC).", "r²SCAN single point, 3 runs (4 atoms): from 2 s (48 k-points) to 7 s (75 k-points, spin-polarised) on 4 vCPUs (AMD EPYC), summing to 12 s.", "r²SCAN relaxation, 2 runs (4 atoms): 9 s (75 k-points, 5 steps) and 15 s (320 k-points, 4 steps) on 4 vCPUs (AMD EPYC).", "r²SCANh relaxation (4 atoms, 48 k-points, 3 steps): 19 s on 16 vCPUs (AMD EPYC).", "r²SCAN single point with band energies, 2 runs (4 atoms, 75 k-points): 2 s (bands at 3 k-points) and 6 s (bands at 60 k-points) on 4 vCPUs (AMD EPYC).", "r²SCANh single point (4 atoms, 75 k-points): 6 s on 16 vCPUs (AMD EPYC).", "Together these used 10 vCPU-minutes."]}}